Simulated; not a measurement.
{"material": "Hg3Tl", "space_group": "Pm-3m (221)", "method": "Plane-wave PAW DFT in our DFT code, on a perfect, fully ordered crystal, which may really be disordered, or stable only at another pressure or temperature. The main method, r²SCAN, relaxed it at 0 K within its space group, and searched its primitive cell for a lower electronic or magnetic state. Its Fermi surface is in r²SCAN, PBEsol, LAK (the meta-GGA of Lebeda, Aschebrock and Kümmel), HSE06 and r²SCAN with spin–orbit coupling, all from that structure and any moments, with no further search. Spin–orbit coupling is left out unless it's named. The interpolated bands were cut into sheets at a row of energies, for a thermal mean at 295 K, and Chambers's formula was summed over the electrons' semiclassical orbits on them, without magnetic breakdown. Except in any section on phonons, the scattering isn't calculated. Every state is assumed to have either the same mean free path λ or the same relaxation time, whose size then cancels from the weak-field Hall coefficient.", "definitions": "The Hall tensor R is that of E = (R B) × J, and is negative for electrons. Its mean is a third of its trace. The Hall density is 1/|eR|, from that mean, and counts the carriers only for a single round pocket. ρλ is the resistivity times an equal path, and its mean is that of the mean conductivity. The Hall mobility is the size of the mean R over the mean resistivity, so in an anisotropic metal it mixes directions. It's left out where the anisotropy is extreme, or puts it above the mobility for every choice of axes. The ballistic conductance is per area of the named plane. x lies along a, y in the plane of a and b, and z at right angles to both.", "tests": "Our tests, as shares of a Hall tensor's largest component (or of 0.5e-10 m³/C, if that is more), for assumed scattering: in the main method, finer meshes and sheets moved about 4,000 metals' tensors at 0 K by a median 0.3%, about one in 100 by over 10%, and the worst by 56%. Our own sum over the triangles stands in for the orbits where the usual sheets failed, where ρλ differs over tenfold between directions, or where the tensors at 0 and 295 K lie very far apart. In PBEsol, VASP with BoltzTraP2 repeated 131 cells of up to 8 atoms within a median 2.5% for equal paths and 5% for equal times, though a tenth were over about 20% off, and the worst 73%. The finer settings moved the mean transverse magnetoresistance at 100 T nm by a median 0.3% of itself and up to 20%, where it's over 0.001%. HSE06's k-mesh is twice as coarse as the others', and neither it nor the phonons' meshes were tested.", "lab_check": "Our Hall coefficients missed their lab check, which was fixed beforehand for equal paths. In 15 nonmagnetic compounds at room temperature, two of them silicides and none an aluminide, the main method's differed from the measured ones by a median 59%, with one sign wrong, and 5 of 14 elements' signs were wrong too. For equal times the compounds' differed by 57%, with no sign wrong. With the phonons' own scattering they differed by 39%, with no sign wrong, in the 14 that gave a value. Most of the measurements are of films or were read off figures, and three doubtful ones were left out. Other studies of three of our worst misses, which we looked for only afterwards, differ from those used by up to tenfold and lie nearer to ours, so these figures may overstate our errors up to twofold.", "with_the_phonons'_scattering": {"method": "The linearised Boltzmann equation was solved at 295 K, at each functional's own 0 K lattice and without spin–orbit coupling, with harmonic phonons and their couplings from density-functional perturbation theory. It leaves out thermal expansion, anharmonicity, defects and all other scattering. The mean free path is ρλ over the resistivity, averaged over three axes.", "doubts": ["Some of these results are doubtful; see the notes after them."], "by_method": {"r²SCAN": {"Hall_coefficient_1e-10_m3_C": -4.84, "resistivity_uohm_cm": 32.4, "mean_free_path_nm": 4.41, "Hall_mobility_cm2_V_s": 15.0, "cell_lengths_A": [4.784, 4.784, 4.784]}, "PBEsol": {"Hall_coefficient_1e-10_m3_C": -3.8, "resistivity_uohm_cm": 21.5, "mean_free_path_nm": 6.01, "Hall_mobility_cm2_V_s": 18.0, "cell_lengths_A": [4.651, 4.651, 4.651]}, "RPBE": {"Hall_coefficient_1e-10_m3_C": -6.81, "resistivity_uohm_cm": 71.8, "mean_free_path_nm": 2.42, "Hall_mobility_cm2_V_s": 9.5, "cell_lengths_A": [5.107, 5.107, 5.107]}}, "the_resistivity's_lab_check": "This method missed its lab check. At room temperature the main method differed from the measured phonon-limited resistivities of 10 compounds by a factor of 1.6 on average (7 too low). Studies of one compound can differ by 70%. It differed from 16 less certain values, most of which include defects' resistance, by a factor of 1.9 on average (15 too low).", "notes_on_the_results": {"doubts": ["In r²SCAN and RPBE the program warned that its phonons hadn't converged with their meshes."]}}, "Hall_coefficient_at_295_K_for_assumed_scattering_1e-10_m3_C": {"r²SCAN": {"equal_mean_free_paths": -6.17, "equal_relaxation_times": -4.46}, "PBEsol": {"equal_mean_free_paths": -6.09, "equal_relaxation_times": -4.41}, "LAK": {"equal_mean_free_paths": -6.31, "equal_relaxation_times": -4.56}, "HSE06": {"equal_mean_free_paths": -6.07, "equal_relaxation_times": -4.34}, "r²SCAN with spin–orbit coupling": {"equal_mean_free_paths": -6.12, "equal_relaxation_times": -4.47}}, "its_mean_for_equal_paths": {"sign": "All 5 methods with a value have it negative, though they share that assumption.", "range_across_methods_1e-10_m3_C": 0.24, "as_percent_of_their_mean_size": 3.9}, "from_that_mean": {"r²SCAN": {"sign": "as of electrons", "Hall_density_1e22_per_cm3": 1.01, "Hall_density_per_atom": 0.277, "Hall_mobility_for_each_nm_of_path_cm2_V_s": 4.32}, "PBEsol": {"sign": "as of electrons", "Hall_density_1e22_per_cm3": 1.02, "Hall_density_per_atom": 0.28, "Hall_mobility_for_each_nm_of_path_cm2_V_s": 4.32}, "LAK": {"sign": "as of electrons", "Hall_density_1e22_per_cm3": 0.99, "Hall_density_per_atom": 0.271, "Hall_mobility_for_each_nm_of_path_cm2_V_s": 4.32}, "HSE06": {"sign": "as of electrons", "Hall_density_1e22_per_cm3": 1.03, "Hall_density_per_atom": 0.281, "Hall_mobility_for_each_nm_of_path_cm2_V_s": 4.32}, "r²SCAN with spin–orbit coupling": {"sign": "as of electrons", "Hall_density_1e22_per_cm3": 1.02, "Hall_density_per_atom": 0.279, "Hall_mobility_for_each_nm_of_path_cm2_V_s": 4.3}}, "by_band_in_r²SCAN_for_equal_paths": {"about": "The bands near the Fermi level, upwards in energy, but for those with next to no part. Two that a screw axis sticks together on a face of the zone count as one.", "bands": [{"percent_of_the_conductivity": 48.3, "part_of_the_mean_Hall_coefficient_1e-10_m3_C": -2.16}, {"percent_of_the_conductivity": 32.2, "part_of_the_mean_Hall_coefficient_1e-10_m3_C": -2.28}, {"percent_of_the_conductivity": 14.2, "part_of_the_mean_Hall_coefficient_1e-10_m3_C": -1.18}, {"percent_of_the_conductivity": 5.2, "part_of_the_mean_Hall_coefficient_1e-10_m3_C": -0.548}]}, "magnetoresistance": {"about": "The rise of the resistivity in a field, in % and to no finer than 0.001, for equal paths. It depends only on the field times the path. A mean is over fields and currents along x, y and z. These values have no lab check.", "transverse_mean": {"r²SCAN": {"100 T nm": 1.6, "1000 T nm": 28.0}, "PBEsol": {"100 T nm": 1.7, "1000 T nm": 30.0}, "LAK": {"100 T nm": 1.4, "1000 T nm": 26.0}, "HSE06": {"100 T nm": 1.8, "1000 T nm": 31.0}, "r²SCAN with spin–orbit coupling": {"100 T nm": 1.4, "1000 T nm": 28.0}}, "longitudinal_mean": {"r²SCAN": {"100 T nm": 1.2, "1000 T nm": 16.0}, "PBEsol": {"100 T nm": 1.4, "1000 T nm": 17.0}, "LAK": {"100 T nm": 0.98, "1000 T nm": 14.0}, "HSE06": {"100 T nm": 1.5, "1000 T nm": 18.0}, "r²SCAN with spin–orbit coupling": {"100 T nm": 1.0, "1000 T nm": 15.0}}}, "Fermi_surface": {"r²SCAN": {"rho_lambda_1e-16_ohm_m2": 14.3, "mean_speed_1e5_m_s": 13.0, "ballistic_conductance_1e15_S_m2": {"(001)": 0.519, "(110)": 0.523, "(111)": 0.532}}, "PBEsol": {"rho_lambda_1e-16_ohm_m2": 14.1, "mean_speed_1e5_m_s": 13.0, "ballistic_conductance_1e15_S_m2": {"(001)": 0.528, "(110)": 0.53, "(111)": 0.538}}, "LAK": {"rho_lambda_1e-16_ohm_m2": 14.6, "mean_speed_1e5_m_s": 12.6, "ballistic_conductance_1e15_S_m2": {"(001)": 0.505, "(110)": 0.513, "(111)": 0.522}}, "HSE06": {"rho_lambda_1e-16_ohm_m2": 14.1, "mean_speed_1e5_m_s": 14.5, "ballistic_conductance_1e15_S_m2": {"(001)": 0.53, "(110)": 0.531, "(111)": 0.539}}, "r²SCAN with spin–orbit coupling": {"rho_lambda_1e-16_ohm_m2": 14.3, "mean_speed_1e5_m_s": 12.6, "ballistic_conductance_1e15_S_m2": {"(001)": 0.521, "(110)": 0.523, "(111)": 0.533}}}, "at_0_K": {"Hall_coefficient_1e-10_m3_C": {"r²SCAN": {"equal_mean_free_paths": -6.17, "equal_relaxation_times": -4.46}}, "largest_change_of_a_component_with_finer_meshes_and_sheets_in_r²SCAN": {"equal_mean_free_paths": {"1e-10_m3_C": 0.008, "percent_of_the_largest_component": 0.1}, "equal_relaxation_times": {"1e-10_m3_C": 0.006, "percent_of_the_largest_component": 0.1}}}, "copper_calculated_likewise": {"Hall_coefficient_at_295_K_1e-10_m3_C": {"with_the_phonons'_scattering": {"r²SCAN": -0.399, "PBEsol": -0.389, "RPBE": -0.477}, "equal_mean_free_paths": {"r²SCAN": -0.357, "PBEsol": -0.358, "LAK": -0.35, "HSE06": -0.375}, "equal_relaxation_times": {"r²SCAN": -0.452, "PBEsol": -0.453, "LAK": -0.444, "HSE06": -0.472}}, "transverse_magnetoresistance_at_100_T_nm_percent": {"r²SCAN": 0.027, "PBEsol": 0.027, "LAK": 0.027, "HSE06": 0.028}}, "structure_in_r²SCAN": {"conventional_cell": {"lengths_A": [4.7838, 4.7838, 4.7838], "angles_deg": [90.0, 90.0, 90.0]}, "primitive_vectors_A": [[4.7838, 0.0, 0.0], [0.0, 4.7838, 0.0], [0.0, 0.0, 4.7838]], "fractional_sites": [["Hg", 0.0, 0.5, 0.5], ["Hg", 0.5, 0.0, 0.5], ["Hg", 0.5, 0.5, 0.0], ["Tl", 0.0, 0.0, 0.0]]}, "run_times": ["r²SCAN relaxation of the crystal, with a search for lower electronic states, in our DFT code (4 atoms): 19 s on 32 vCPUs (Intel Xeon).", "r²SCAN Fermi sheets at 295 K, with their orbits in a magnetic field, in our DFT code (4 atoms): 110 s on 16 vCPUs (Intel Xeon).", "r²SCAN Fermi sheets at 0 K, with their orbits in a magnetic field, in our DFT code, 2 runs (4 atoms): 19 to 42 s each on 16 vCPUs (AMD EPYC 9755, Intel Xeon).", "PBEsol Fermi sheets at 295 K, with their orbits in a magnetic field, in our DFT code (4 atoms): 93 s on 16 vCPUs (Intel Xeon).", "LAK Fermi sheets at 295 K, with their orbits in a magnetic field, in our DFT code (4 atoms): 99 s on 16 vCPUs (Intel Xeon).", "HSE06 Fermi sheets at 295 K, with their orbits in a magnetic field, in our DFT code (4 atoms): 99 s on 16 vCPUs (Intel Xeon).", "r²SCAN with spin–orbit coupling Fermi sheets at 295 K, with their orbits in a magnetic field, in our DFT code (4 atoms): 167 s on 16 vCPUs (Intel Xeon).", "r²SCAN phonons and their Hall coefficient, in our DFT code (4 atoms): 531 s on 32 vCPUs (Intel Xeon).", "PBEsol relaxation of the crystal, with a search for lower electronic states, in our DFT code (4 atoms): 27 s on 32 vCPUs (Intel Xeon).", "PBEsol phonons and their Hall coefficient, in our DFT code (4 atoms): 140 s on 32 vCPUs (AMD EPYC).", "RPBE relaxation of the crystal, with a search for lower electronic states, in our DFT code (4 atoms): 22 s on 32 vCPUs (Intel Xeon).", "RPBE phonons and their Hall coefficient, in our DFT code (4 atoms): 284 s on 32 vCPUs (AMD EPYC 9755)."]}